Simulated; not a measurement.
{"formula": "AgCdInSe3", "space_group": "Cm", "property": "point defect", "of": {"defect": "N on Se's site", "site": ["Se", "2a", 0.1652, 0, 0.9042]}, "method": {"name": "DD-RSH-CAM supercell at one k-point, with the atoms held where r²SCAN+rVV10 left them after a search in PBEsol, and corrected for its size", "program": "VASP 6.6.1, with our DFT code for the band gap and the permittivities, and pydefect 0.10.1 for the correction", "known_error": "Four deep acceptors' levels were 0.4 to 1.2 eV deeper than measured."}, "notes": ["Those differ slightly, which adds to the error of any difference between the runs, and can by itself fail a check.", "Only the nearest neighbours are listed, so longer bonds may be left out.", "A shallow level's depth isn't the hybrid's own, since the model takes its mass and permittivity from the study in r²SCAN.", "The remaining notes are on the crystal's structure and ground state.", "r²SCAN+rVV10 puts Cu's and Ag's filled d levels too high, so such a compound's gap is typically 0.6 to 1.1 eV too narrow, and can close."], "caution": "Some of these results are doubtful; see the notes after them.", "structure": {"cell": {"a": 14.222, "b": 4.262, "c": 6.125, "beta": 115.62}, "sites": [["Ag", "2a", 0, 0, 0], ["Cd", "2a", 0.3344, 0, 0.3319], ["In", "2a", 0.6626, 0, 0.6458], ["Se", "2a", 0.1652, 0, 0.9042], ["Se", "2a", 0.4988, 0, 0.2459], ["Se", "2a", 0.831, 0, 0.5826]], "relaxed_in": "r²SCAN+rVV10", "starting_structure": "a calculated one, made by putting other elements into a structure from the Materials Project or the Crystallography Open Database and relaxing it with the learned potential PET-OMat"}, "values": {"host_band_gap_eV": 1.1, "stable_charges": [0, -1], "transition_levels": [{"charges": "0/-1", "above_valence_band_eV": 0.04, "below_conduction_band_eV": 1.06, "kind": "shallow acceptor"}]}, "ground_state": {"method": "r²SCAN+rVV10", "program": "our DFT code", "energy_above_hull_meV_per_atom": 14, "magnetic_order": "none"}, "notes_on_the_results": {"notes": ["Charges from +1 to −1 were calculated, in a supercell of 48 atoms whose images lie 10.5 Å apart. There, at one mean-value k-point, away from Γ, VASP relaxed twelve defect structures with PBEsol, and then, with r²SCAN+rVV10, the best at each charge that the defect held. A relaxation stops, often at its first step in the second functional, once it is predicted to gain under 4 meV more in the first or 8 meV in the second, and that gain is counted. One that runs out of steps may have up to 50 meV left. The size correction (after Kumagai and Oba) uses a static permittivity of 10.0 to 11.1 by axis, from our DFT code's perturbation theory with r²SCAN. That functional gives this crystal a direct gap of only 0.22 eV, so the permittivity is a rough one, from a coarse k-mesh that avoids the points of high symmetry. Of three sites it is on the one that is lowest at a charge of −1, by 0.17 and 0.45 eV in PBEsol. Its other charges were started only there, and on another site its levels may differ.", "VASP then ran DD-RSH-CAM on two of the defect's structures and on the perfect cell, with the atoms held. Those are the states that were stable in r²SCAN or might become so, and the hybrid hasn't tested any other charge. The valence-band top is the perfect cell's highest level, moved by r²SCAN's step from its k-point to the true top, and the gap of 1.1 eV is DD-RSH-CAM's by our DFT code. DD-RSH-CAM's share of exact exchange falls from 100% at short range to 12% at long range, which is the inverse of the crystal's electronic permittivity, and is half way between at 0.4 Å.", "As the Fermi level rises through the gap, the defect's charge goes from 0 to −1. (0/−1) is shallow: no deeper state of its hole was found, and a hydrogen-like model with a calculated band mass of 0.28 free-electron masses binds it by roughly 0.035 eV. No positive state was found to be stable in the gap.", "Counting from the valence-band top, the study from r²SCAN+rVV10's energies, in HSE06's gap of 0.7 eV, has (0/−1) shallow, about 0.035 eV from the valence-band top by a hydrogen-like model.", "At a charge of −1, it has 2 In at 2.16 Å, 1 Cd at 2.21 Å and 1 Ag at 2.23 Å, where Se had 2 In at 2.65 Å, 1 Ag at 2.66 Å and 1 Cd at 2.68 Å."]}, "run_times": {"this_property": ["Our DFT code, r²SCAN DFPT permittivity and Born charges with their ground state (6 atoms, 243 k-points, further k-points of its own for the field's response): 3.5 min on 4 vCPUs (Intel Xeon 6975P-C).", "Our DFT code, RPA@r²SCAN dielectric matrix at one q-point with its ground state (6 atoms, 6 k-points, 698 empty bands, 150 eV screening cutoff): 18 s on 16 vCPUs (AMD EPYC).", "Our DFT code, DD-RSH-CAM single point (6 atoms, 135 k-points): 3.2 min on 16 vCPUs (AMD EPYC).", "Our DFT code, DD-RSH-CAM's screened stand-in single point with band energies (6 atoms, 135 k-points, bands at 1 k-point): 2.8 min on 16 vCPUs (AMD EPYC).", "Our DFT code, r²SCAN single point, 2 runs (6 atoms): 9 s (60 k-points) and 12 s (243 k-points) on 4 vCPUs.", "Our DFT code, r²SCAN single point with band energies, 4 runs (6 atoms, 135 k-points): from 10 s (bands at 5 k-points) to 32 s (bands at 205 k-points) on 4 vCPUs, summing to 80 s.", "Our DFT code, HSE06 single point with band energies, 2 runs (6 atoms, 135 k-points): 2.5 min (bands at 1 k-point) and 3.6 min (bands at 5 k-points) on 16 vCPUs (AMD EPYC).", "Our DFT code, HSE06 single point (6 atoms, 135 k-points): 2.6 min on 16 vCPUs (AMD EPYC).", "Our DFT code, r²SCAN DFPT permittivity and Born charges with their ground state (6 atoms, 48 k-points): 3.6 min on 4 vCPUs (AMD EPYC).", "Our DFT code, r²SCAN DFPT Γ-point phonons with their ground state (6 atoms, 48 k-points): 4.3 min on 16 vCPUs (AMD EPYC).", "pydefect, finite-size charge corrections, 12 runs: 2 to 3 s each on 4 vCPUs, summing to 27 s.", "Its runs, timed or not, include those on the perfect crystal, and the semilocal search for the defect's structures."]}}